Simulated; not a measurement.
{"property": "how strain changes a point defect's energies", "host": "rock-salt ZrN", "formula": "ZrN", "defect": "Ni on a site of Zr", "symbol": "Ni_Zr", "method": "Plane-wave PAW DFT, in a supercell of 128 sites with 6×6×6 k-points, Methfessel–Paxton smearing of 0.2 eV and the defect's own symmetry, at 0 K and without vibrations, dispersion or spin–orbit coupling. It started on that site and was rattled and relaxed, and no other site was searched. PBEsol relaxed the atoms to 0.005 eV/Å without strain, and to 0.01 at each strain of the series. r²SCAN and RPBE each moved the atoms again, without strain. Each method has its own lattice and elastic constants, and its cutoff's middle is 510 eV in PBEsol, 570 eV in r²SCAN and 510 eV in RPBE. Each relaxed cell was searched for lower electronic states of that symmetry. A strained one starts from the unstrained structure and magnetic order, so another form may come lower under strain. Dipoles come from the stress less the perfect supercell's, averaged over the defect's own symmetry.", "known_error": "On about 4×4×4 k-points the main method (PBEsol, or RPBE in Fe, Co and Ni) missed 63 measured volumes of solutes and vacancies in elemental metals by just over 25% of their mean size on average, with every clear sign right, which narrowly fails a mark that was set beforehand. It was worst in iron and for both vacancies that were checked, whose contractions came out about twice the measured ones. No compound was checked. The series' departures from straight lines depend on the k-mesh, and are unsure.", "definitions": "Strain and stress are positive in tension. The conventional cell's a lies along x and its b in the plane of x and y, and tensors are listed as xx, yy, zz, yz, xz and xy. The elastic dipole is minus the formation energy's slope in the strain, with the atoms' chemical potentials fixed. The relaxation volume is that energy's slope in the pressure, where 1 Å³ is 6.24 meV/GPa. It's the crystal's change of volume at a fixed number of sites. An atom's listed neighbours are only its nearest, and may leave out bonds that are over about a tenth longer. Under biaxial strain the crystal is a film on the named plane with a free face, and under uniaxial stress a bar along the named direction with free sides, both by linear elasticity.", "notes": [], "host_crystal": {"space_group": "Fm-3m", "a_b_c_Å": {"PBEsol": [4.552, 4.552, 4.552], "r²SCAN": [4.586, 4.586, 4.586], "RPBE": [4.619, 4.619, 4.619]}, "volume_per_atom_Å3": {"PBEsol": 11.79, "r²SCAN": 12.06, "RPBE": 12.32}, "bulk_modulus_GPa": {"PBEsol": 269, "r²SCAN": 262, "RPBE": 237}, "elastic_constants_in_PBEsol_GPa": {"C11": 582, "C12": 112, "C44": 124}}, "structure_in_PBEsol": {"point_group_within_0.04_Å": "3m", "in_words": "One Ni has 3 N at 1.99 Å, and lies 0.79 Å from a site of Zr, which in the perfect crystal has 6 neighbours at a mean 2.28 Å.", "nearest_atoms_Å": ["Ni 0.00 0.00 0.00", "N 0.46 1.88 0.46", "N 0.46 -0.46 -1.88", "N -1.88 -0.46 0.46"]}, "Bader_charges_and_volumes_in_PBEsol": "Ni +0.37 e and 11.3 Å³; the perfect host's N -1.87 e and 12.0 Å³; the perfect host's Zr +1.87 e and 11.6 Å³", "elastic_dipole_eV": {"PBEsol": [-1.3, -1.3, -1.3, -1.6, 1.6, -1.6], "r²SCAN": [-1.2, -1.2, -1.2, -1.6, 1.6, -1.6], "RPBE": [-0.6, -0.6, -0.6, -1.5, 1.5, -1.5]}, "relaxation_volume_Å3": {"PBEsol": -0.8, "r²SCAN": -0.7, "RPBE": -0.4}, "slopes_of_the_formation_energy": {"meV_per_%_of_biaxial_strain": {"(0 0 1)": {"PBEsol": 22, "r²SCAN": 19, "RPBE": 10}}, "meV_per_%_of_strain_under_uniaxial_stress": {"[1 0 0]": {"PBEsol": 9, "r²SCAN": 8, "RPBE": 4}}}, "agreement_of_the_methods": "Each of the defect's volumes and slopes has 3 methods. Of the 3 that aren't close to zero, they agree on every sign, and their range is a median 55% of the largest size.", "series_in_PBEsol": {"hydrostatic_pressure": {"volume_change_%": [-1.5, 0.0, 1.5], "pressure_GPa": [4.17, 0.0, -3.89], "defect": {"change_in_formation_energy_meV": [-25, 0, 16], "mean_distance_from_Ni_to_its_3_nearest_N_Å": [1.985, 1.99, 1.996]}}, "biaxial_strain_on_(0 0 1)": {"strain_%": [-2.0, -1.0, 0.0, 1.0, 2.0], "stress_GPa": [-14.84, -6.95, 0.0, 6.1, 11.43], "volume_change_per_unit_strain": 1.61, "defect": {"change_in_formation_energy_meV": [-140, -46, 0, -1, -40], "mean_distance_from_Ni_to_its_3_nearest_N_Å": [1.989, 1.987, 1.99, 1.999, 2.016]}}, "uniaxial_stress_along_[1 0 0]": {"strain_%": [-1.0, 0.0, 1.0], "stress_GPa": [-5.77, 0.0, 5.15], "volume_change_per_unit_strain": 0.68, "defect": {"change_in_formation_energy_meV": [-25, 0, -4], "mean_distance_from_Ni_to_its_3_nearest_N_Å": [1.99, 1.99, 1.994]}}}, "run_times": ["PBEsol relaxation, in the DFT code (128 atoms): 318 s on 32 vCPUs (Intel Xeon).", "PBEsol relaxation and search for lower states of the perfect supercell, in the DFT code (128 atoms): 114 s on 32 vCPUs (Intel Xeon).", "PBEsol relaxation and search for lower states, in the DFT code (128 atoms): 1,164 s on 32 vCPUs (Intel Xeon).", "PBEsol relaxations and searches for lower states under strain of the perfect supercell, in the DFT code, 3 runs (128 atoms): 236 to 870 s each on 32 vCPUs (AMD EPYC, Intel Xeon).", "PBEsol relaxations and searches for lower states under strain, in the DFT code, 3 runs (128 atoms): 1,604 to 3,891 s each on 32 vCPUs (AMD EPYC).", "PBEsol relaxations and searches for lower states under strain, in the DFT code, in which at least one calculation stopped for want of memory, 2 runs (128 atoms): 1,499 to 1,584 s each on 32 vCPUs (AMD EPYC, Intel Xeon).", "r²SCAN relaxation and search for lower states of the perfect supercell, in the DFT code (128 atoms): 167 s on 32 vCPUs (Intel Xeon).", "r²SCAN relaxation and search for lower states, in the DFT code, in which at least one calculation stopped for want of memory (128 atoms): 527 s on 32 vCPUs (AMD EPYC).", "r²SCAN relaxation and search for lower states, in the DFT code (128 atoms): 712 s on 32 vCPUs (AMD EPYC).", "RPBE relaxation and search for lower states of the perfect supercell, in the DFT code (128 atoms): 165 s on 32 vCPUs (Intel Xeon).", "RPBE relaxation and search for lower states, in the DFT code, in which at least one calculation stopped for want of memory (128 atoms): 818 s on 32 vCPUs (AMD EPYC 9755).", "RPBE relaxation and search for lower states, in the DFT code (128 atoms): 450 s on 32 vCPUs (AMD EPYC)."]}